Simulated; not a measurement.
{"title": "the first reaction of F₂ near the C–Si back bond of (*Si)₃CF, on 4H-SiC(000-1), with one F on each top C atom", "sort": "an etchant's first reaction at a bond", "process": "chemical etching, by neutral molecules or atoms in a vacuum, with no ions, light or solvent", "equation": "the surface + F₂(g) → F (near the surface, with no covalent bond to it) + F (on its neighbour Si82), with the surface's C70–Si82 parted", "notation": "A star marks an atom that is bound to the rest of the solid, a dot a dangling bond, and (g) one molecule or atom in the gas.", "surface": "4H-SiC(000-1), with one F on each top C atom. It was made from the H-ended face, with F in place of each H.", "molecules": ["F₂, fluorine"], "method": {"slab": "The slab was cut from the bulk crystal, with 4 bilayers and an H-capped back. The lowest bilayer and its H are held. For this record DFT relaxed all but the 36 held atoms of the slab's 120 (Si₄₈C₄₈H₁₂F₁₂), in a periodic cell of 10.65 by 10.65 Å at 120° (0.98 nm²) that is 27.5 Å high.", "dft": "Plane-wave PAW DFT, with a cutoff of 570 eV (around which the plane waves fade out), the Γ point alone, Gaussian smearing of 0.01 eV and a dipole correction. Each gas is one molecule in a box, at the same cutoff. Structures were converged on r²SCAN+rVV10's own forces, to 0.03 eV/Å unless a doubt says otherwise, by our optimiser, in which a learned potential only chooses the next point. Each energy is then a single point with a search for lower electronic states, magnetic ones included. The values in HSE06-D3(BJ), rev-vdW-DF2 and RPBE are such single points on r²SCAN+rVV10's structures, and not those methods' own minima or saddles. RPBE has no dispersion term, so can put a state that dispersion binds, as it does a large adsorbed molecule, far too high.", "search": "Paths were searched with the potential PET-MAD (PET-MAD-S 1.6, learned from r²SCAN without spin), with D3(BJ) added. From 7 choices of reacting atoms it relaxed 112 poses with the bonds half made, tried to climb from 14 of them to saddles, and drove the bonds from 10 other starts, and found 12 paths, repeats included. The choices were of these sorts: end on; side on. 2 of the lowest paths were then tried in DFT. The record gives one that runs downhill from the gas if there is one, and otherwise the lowest, preferring those without side reactions. Each saddle has a negative curvature in DFT, and was followed down on both sides. A lower path, or another reaction altogether, may exist. Any barrier between the gas and the path's start wasn't searched for in DFT. Beside those counts, a second search from 32 new starts, with another learned potential, offered DFT no further path. Paths that begin after some other reaction were refused.", "clusters": "A value “on a cluster” is the slab's in HSE06-D3(BJ), plus the named method's less HSE06-D3(BJ)'s on C6H21F3Si6, which is cut from each structure around the reacting atoms, with H on its 21 cut bonds. A gas is its own cluster. Those runs are the DFT code's, all-electron and scalar-relativistic, with the functionals in x2c-TZVPPall with added diffuse functions, and with no counterpoise correction. Whatever the cluster leaves out, such as most of a molecule's binding by dispersion, stays the hybrid's.", "zero_point_terms": "They are harmonic, from the vibrations of 10 atoms at and around the reacting bonds, with all the others held.", "warnings": "The optimiser's points go through the program's interface for dynamics, which can warn of a trajectory's energy whenever the search jumps to an unrelated structure. A real change of electronic state at a given structure shows against its single point, and is then listed as a doubt."}, "known_errors": ["Where 17 saddles from the same search were set against experiments, mostly for small molecules on silicon and metals, r²SCAN+rVV10's energy from the gas was off by 0.38 eV on average (70% of their mean size), and too low in 16. Against seven measured activation energies of eliminations from silanes, halodisilanes and germanes in the gas, r²SCAN+rVV10 with zero-point terms was off by 0.18 eV on average (8%), and missed our mark on the changes between like reactions (0.28 eV off, or about 100% of their mean size). On those molecules ωB97M-V (7%) and CCSD(T) (5%) met our marks. The highest step of one atom's removal didn't predict the measured activation energies of eight whole etches of Si and SiO₂, and missed our mark. Three of those, all by halogens or their atoms, had a stage for which no path to a stable product was found, and the other five were off by 0.8 eV on average (about 80%).", "In a random 44 steps with a whole barrier, a harder search from another seed moved that by a mean 0.04 eV (3%), and lowered no highest saddle by over 0.05 eV, but in two it found only a barrier 0.3 or 0.5 eV (5 or 48%) higher. Of eight with a partial or stray path, it lowered one by 1.05 eV (75% of those barriers' mean). Of 11 with no barrier, it gave a saddle in one. ", "Energies are electronic ones, extrapolated to no smearing, with no zero-point, thermal or entropy terms and no spin–orbit coupling. They hold for this slab and coverage, and the slab's size wasn't varied for this case.", "Only this bond was searched, so the etchant may react more easily at another. "], "doubts": ["Some of these results are doubtful; see the notes after them."], "reacting_bonds": {"mechanism_searched": "A search for the cleavage of just this bond found no path from the whole etchant and surface. So this one asked only for one F–F bond's parting beside it, and the equation tells what followed.", "how_the_search_began": "side on", "bonds_to_break": ["F121–F122"], "pairs_that_the_search_drew_together": ["C85–F121", "Si82–F122"], "bonds_free_to_break_or_stay": ["C85–Si82"]}, "outcome": "One saddle was found on the path.", "values": [{"quantity": "barrier", "definition": "The energy of the saddle less that of the path's start.", "eV": {"r²SCAN+rVV10": 0.98, "HSE06-D3(BJ)": 1.85, "rev-vdW-DF2": 0.96, "RPBE": 1.61, "ωB97M-V on a cluster": null}, "agreement": "The slab's 3 methods with dispersion span 0.89 eV, or 91% of r²SCAN+rVV10's value.", "zero_point_term_to_add_eV": {"r²SCAN+rVV10": -0.03}}, {"quantity": "saddle's energy from the gas", "definition": "The energy of the saddle less that of the reactants apart. It's negative where the saddle lies below the gas's level.", "eV": {"r²SCAN+rVV10": 0.87, "HSE06-D3(BJ)": 1.81, "rev-vdW-DF2": 0.9, "RPBE": 1.68, "ωB97M-V on a cluster": null}, "agreement": "The slab's 3 methods with dispersion agree on the sign, and span 0.94 eV, or 108% of r²SCAN+rVV10's value. RPBE, without dispersion, has the same sign as r²SCAN+rVV10.", "zero_point_term_to_add_eV": {"r²SCAN+rVV10": -0.01}}, {"quantity": "reverse barrier", "definition": "The energy of the saddle less that of the path's end.", "eV": {"r²SCAN+rVV10": 1.55, "HSE06-D3(BJ)": 1.5, "rev-vdW-DF2": 1.25, "RPBE": 1.35, "ωB97M-V on a cluster": null}, "agreement": "The slab's 3 methods with dispersion span 0.30 eV, or 19% of r²SCAN+rVV10's value.", "zero_point_term_to_add_eV": {"r²SCAN+rVV10": 0.0}}, {"quantity": "largest rise", "definition": "Each method's own largest rise from one state to a later one, between the reactants and the products, among the states that it calculated. In r²SCAN+rVV10 it's from the path's start to the saddle.", "eV": {"r²SCAN+rVV10": 0.98, "HSE06-D3(BJ)": 1.85, "rev-vdW-DF2": 0.96, "RPBE": 1.68, "ωB97M-V on a cluster": null}, "agreement": "The slab's 3 methods with dispersion span 0.89 eV, or 91% of r²SCAN+rVV10's value.", "zero_point_term_to_add_eV": {"r²SCAN+rVV10": -0.03}}, {"quantity": "adsorption energy", "definition": "The energy of the path's start less that of the reactants apart. It's negative where the gas binds, before it reacts. Only places near the reacting sites were searched.", "eV": {"r²SCAN+rVV10": -0.11, "HSE06-D3(BJ)": -0.05, "rev-vdW-DF2": -0.07, "RPBE": 0.06, "ωB97M-V on a cluster": -0.06}, "agreement": "The slab's 3 methods with dispersion agree on the sign, and span 0.06 eV, or 55% of r²SCAN+rVV10's value. RPBE, without dispersion, has the opposite sign to r²SCAN+rVV10.", "zero_point_term_to_add_eV": {"r²SCAN+rVV10": 0.01}}, {"quantity": "reaction energy", "definition": "The energy of the path's end less that of the reactants apart. It's negative where the step releases energy. The product is the minimum in which this path ends, and may not be the lowest.", "eV": {"r²SCAN+rVV10": -0.68, "HSE06-D3(BJ)": 0.31, "rev-vdW-DF2": -0.35, "RPBE": 0.33, "ωB97M-V on a cluster": null}, "agreement": "The slab's 3 methods with dispersion disagree on the sign, and span 0.99 eV, or 146% of r²SCAN+rVV10's value. RPBE, without dispersion, has the opposite sign to r²SCAN+rVV10.", "zero_point_term_to_add_eV": {"r²SCAN+rVV10": -0.01}}], "rate_constants": {"about": "log₁₀ of rates in s⁻¹ over one saddle at one site, by harmonic transition-state theory. Each takes its method's energies, and r²SCAN+rVV10's quantum vibrations of the atoms that the zero-point terms cover, with those under 50 cm⁻¹ raised to that. The spread is that of the methods with dispersion. It isn't the whole error, since tunnelling, other paths, anharmonic motion and the other atoms' entropy are left out. None is given where a barrier is too low for the theory, or from a molecule that the method binds by under 3kT. They haven't been checked against measurements, and aren't rates of growth or etching.", "tables": [{"of": "From the gas over the saddle. It's for a free site and an ideal gas at 1 Torr, and holds while adsorbed molecules mostly desorb again. None is given where they would mostly fill the site.", "rates": [{"celsius": 25, "log10_per_second": {"r²SCAN+rVV10": -12.5, "HSE06-D3(BJ)": -28.4, "rev-vdW-DF2": -13.0, "RPBE": -26.2}, "spread_in_decades": 15.9}, {"celsius": 250, "log10_per_second": {"r²SCAN+rVV10": -6.1, "HSE06-D3(BJ)": -15.1, "rev-vdW-DF2": -6.4, "RPBE": -13.9}, "spread_in_decades": 9.0}, {"celsius": 600, "log10_per_second": {"r²SCAN+rVV10": -2.5, "HSE06-D3(BJ)": -7.9, "rev-vdW-DF2": -2.7, "RPBE": -7.2}, "spread_in_decades": 5.4}]}, {"of": "From the path's start over the saddle. The molecule can desorb instead, so this doesn't rank gases by how readily they react.", "rates": [{"celsius": 25, "log10_per_second": {"r²SCAN+rVV10": -5.3, "HSE06-D3(BJ)": null, "rev-vdW-DF2": null, "RPBE": null}}]}, {"of": "Backwards from the path's end over the saddle.", "rates": [{"celsius": 25, "log10_per_second": {"r²SCAN+rVV10": -14.0, "HSE06-D3(BJ)": -13.1, "rev-vdW-DF2": -8.9, "RPBE": -10.6}, "spread_in_decades": 5.1}, {"celsius": 250, "log10_per_second": {"r²SCAN+rVV10": -2.7, "HSE06-D3(BJ)": -2.2, "rev-vdW-DF2": 0.2, "RPBE": -0.8}, "spread_in_decades": 2.9}, {"celsius": 600, "log10_per_second": {"r²SCAN+rVV10": 3.3, "HSE06-D3(BJ)": 3.6, "rev-vdW-DF2": 5.0, "RPBE": 4.4}, "spread_in_decades": 1.7}]}]}, "notes": ["HSE06-D3(BJ)'s values, and those on a cluster that build on them, are less sure, since the program warned of the path's end (gap may close).", "ωB97M-V on a cluster gave no energy for the saddle and the path's end. A closed shell or a doublet on the cluster can't stand for the slab's spin."], "states": {"about": "All of these are r²SCAN+rVV10's, unless a key names another method. An atom's number is its place in the cell, and a bonded neighbour is any atom within about 1.3 times the sum of the covalent radii, which at a saddle can be a mere contact. Energies count from the surface before the step, with any arriving gas far away. An imaginary wavenumber is from DFT's curvature along a direction that the optimiser's model gave, so its size is a lower limit. Atoms' moments are Hirshfeld's. A slab's gap and edges are those of the whole thin slab at its k-points, surface states and underside included, so they aren't the material's own. Where a molecule has no bound empty level, its LUMO is a state of its box. The dipole is the whole cell's, and is positive where its positive end is on top.", "in_order": [{"state": "the surface before the step", "is": "a minimum", "lengths_Å": {"C85–Si82": 1.88}, "bonded_neighbours_Å": {"Si82": "C94 1.88, C85 1.88, C96 1.88, C70 1.89", "C85": "F109 1.42, Si73 1.88, Si82 1.88, Si83 1.88"}, "bader_charges_e": {"Si82": 2.88, "C85": -1.56}, "gap_eV": {"r²SCAN+rVV10": 2.13, "HSE06-D3(BJ)": 2.84}, "band_edges_from_the_vacuum_eV": {"r²SCAN+rVV10": {"highest_filled": -7.73, "lowest_empty": -5.61}, "HSE06-D3(BJ)": {"highest_filled": -8.42, "lowest_empty": -5.58}}, "dipole_e_Å": -1.22}, {"state": "the arriving gas", "is": "a molecule of F₂", "lengths_Å": {"F121–F122": 1.4}, "bonded_neighbours_Å": {"F121": "F122 1.40", "F122": "F121 1.40"}, "bader_charges_e": {"F121": 0.0, "F122": 0.0}, "homo_lumo_gap_eV": {"r²SCAN+rVV10": 4.73, "HSE06-D3(BJ)": 7.19}}, {"state": "the path's start", "is": "a minimum", "energy_eV": -0.11, "lengths_Å": {"F121–F122": 1.4, "C85–F121": 4.13, "Si82–F122": 4.35, "C85–Si82": 1.88}, "bonded_neighbours_Å": {"Si82": "C94 1.88, C85 1.88, C96 1.88, C70 1.90", "C85": "F109 1.42, Si73 1.88, Si83 1.88, Si82 1.88", "F121": "F122 1.40", "F122": "F121 1.40"}, "bader_charges_e": {"Si82": 2.88, "C85": -1.57, "F121": 0.0, "F122": 0.0, "sum over the atoms from the gas": 0.0}, "gap_eV": {"r²SCAN+rVV10": 2.13, "HSE06-D3(BJ)": 2.84}, "dipole_e_Å": -1.21}, {"state": "the saddle", "is": "a saddle", "energy_eV": 0.87, "lengths_Å": {"F121–F122": 1.63, "C85–F121": 2.88, "Si82–F122": 2.35, "C85–Si82": 1.88}, "imaginary_wavenumber_per_cm": 358, "bonded_neighbours_Å": {"Si82": "C85 1.88, C94 1.88, C96 1.89, C70 2.07", "C85": "F109 1.42, Si73 1.86, Si83 1.88, Si82 1.88", "F121": "F122 1.63", "F122": "F121 1.63"}, "bader_charges_e": {"Si82": 2.83, "C85": -1.55, "F121": -0.15, "F122": -0.23, "sum over the atoms from the gas": -0.39}, "moments_muB": {"cell": 0.0, "F121": -0.25, "F122": -0.17}, "gap_eV": {"r²SCAN+rVV10": 0.17, "HSE06-D3(BJ)": 0.42}, "dipole_e_Å": -1.34}, {"state": "the path's end", "is": "a minimum", "energy_eV": -0.68, "lengths_Å": {"F121–F122": 2.3, "C85–F121": 3.08, "Si82–F122": 1.59, "C85–Si82": 1.9}, "bonded_neighbours_Å": {"Si82": "F122 1.59, C85 1.90, C94 1.90, C96 1.91", "C85": "F109 1.43, Si73 1.88, Si82 1.90, Si83 1.91", "F121": "none", "F122": "Si82 1.59"}, "bader_charges_e": {"Si82": 2.97, "C85": -1.51, "F121": -0.15, "F122": -0.81, "sum over the atoms from the gas": -0.96}, "moments_muB": {"cell": 0.0, "F121": -0.81}, "gap_eV": {"r²SCAN+rVV10": 0.17, "HSE06-D3(BJ)": 0.52}, "dipole_e_Å": -1.18, "other_bonds_since_the_reactants": "C70–Si82 parted"}]}, "structures": {"about": "Positions in Å of the reacting groups and the atoms that hold them, with the vacuum along +z. The minima and saddles are r²SCAN+rVV10's. The slab is periodic in its plane, so two bonded atoms may be printed a cell apart.", "the path's start": "C70 7.10 3.07 13.15; Si73 9.76 4.61 15.04; Si82 7.10 3.08 15.05; Si83 7.10 6.15 15.04; C85 7.99 4.61 15.66; C94 5.33 3.07 15.66; C96 7.99 1.54 15.66; F109 7.99 4.62 17.07; F121 6.33 4.42 19.43; F122 7.02 3.21 19.39", "the saddle": "C70 7.10 3.08 13.30; Si73 9.78 4.62 15.00; Si82 7.10 3.08 15.37; Si83 7.10 6.16 15.06; C85 8.06 4.67 15.69; C94 5.24 3.05 15.69; C96 8.02 1.47 15.70; F109 8.46 4.97 17.02; F121 6.30 4.46 17.97; F122 7.10 3.07 17.72", "the path's end": "C70 7.10 3.07 13.19; Si73 9.74 4.61 15.03; Si82 7.11 3.06 16.17; Si83 7.10 6.14 15.07; C85 8.05 4.68 15.85; C94 5.24 3.06 15.85; C96 8.05 1.43 15.81; F109 8.45 5.15 17.14; F121 6.04 4.92 18.17; F122 7.17 2.95 17.75"}, "notes_on_the_results": {"doubts": ["It ends on a hexagonally stacked bilayer, which is one of this polytype's two sorts of terrace.", "By the path's end, C70–Si82 parted too. The search didn't ask for that, and the energies include it."]}, "run_times": ["r²SCAN+rVV10 relaxation, with the learned potential PET-MAD choosing the steps, 7 runs (120 to 122 atoms): 33 to 198 s each on 16 vCPUs (AMD EPYC, Intel Xeon, Intel Xeon 6975P-C).", "r²SCAN+rVV10 single point, with a search for lower electronic states, 13 runs (120 to 122 atoms): 50 to 294 s each on 16 vCPUs (AMD EPYC, AMD EPYC 9R45, Intel Xeon).", "search for the step's paths with the learned potential PET-MAD and D3(BJ), 2 runs (122 atoms): 2,953 to 3,938 s each on 16 vCPUs (AMD EPYC).", "starts for a second search with the learned potential PET-MAD and D3(BJ), 2 runs (122 atoms): 378 to 597 s each on 8 vCPUs (AMD EPYC).", "searches for saddles and their ends with a learned potential, and not DFT, 2 runs (122 atoms): 84 to 205 s each on one shared H100.", "search for the lowest product with the learned potential PET-MAD and D3(BJ) (122 atoms): 593 s on 16 vCPUs (AMD EPYC).", "r²SCAN+rVV10 relaxation of a molecule in the DFT code, with the learned potential PET-MAD choosing the steps (2 atoms): 16 s on 8 vCPUs (AMD EPYC).", "r²SCAN+rVV10 single point of a molecule in the DFT code, with a search for lower electronic states (2 atoms): 18 s on 8 vCPUs (AMD EPYC).", "rev-vdW-DF2 single point of a molecule in the DFT code, with a search for lower electronic states (2 atoms): 8 s on 8 vCPUs (AMD EPYC).", "RPBE single point of a molecule in the DFT code, with a search for lower electronic states (2 atoms): 5 s on 8 vCPUs (AMD EPYC).", "HSE06-D3(BJ) single point of a molecule in the DFT code, with a search for lower electronic states (2 atoms): 14 s on 8 vCPUs (AMD EPYC).", "rev-vdW-DF2 single point, with a search for lower electronic states, 3 runs (120 to 122 atoms): 54 to 82 s each on 16 vCPUs (Intel Xeon).", "RPBE single point, with a search for lower electronic states, 3 runs (120 to 122 atoms): 28 to 46 s each on 16 vCPUs (AMD EPYC, Intel Xeon).", "HSE06-D3(BJ) single point, with a search for lower electronic states, 3 runs (120 to 122 atoms): 283 to 370 s each on 16 vCPUs (AMD EPYC 9755, Intel Xeon).", "r²SCAN+rVV10 force constants by finite differences in the DFT code, 6 runs (120 to 122 atoms): 290 to 3,134 s each on 16 vCPUs (AMD EPYC, Intel Xeon).", "r²SCAN+rVV10 force constants by finite differences in the DFT code (2 atoms): 20 s on 8 vCPUs (AMD EPYC).", "r²SCAN+rVV10 search for saddles and their ends in the DFT code, with the learned potential PET-MAD choosing the steps, 2 runs (122 atoms): 999 to 1,081 s each on 16 vCPUs (AMD EPYC, Intel Xeon).", "rev-vdW-DF2 single points on 3 structures in the DFT code, with a search for lower electronic states (122 atoms): 230 s on 16 vCPUs (Intel Xeon).", "RPBE single points on 3 structures in the DFT code, with a search for lower electronic states (122 atoms): 393 s on 16 vCPUs (Intel Xeon).", "HSE06-D3(BJ) single points on 3 structures in the DFT code, with a search for lower electronic states (122 atoms): 1,099 s on 16 vCPUs (Intel Xeon).", "single points of a molecule or a capped cluster in HSE06-D3(BJ), ωB97M-V, r²SCAN+rVV10, in a triple-zeta basis, in the DFT code, 3 runs (2 to 36 atoms): 4 to 67 s each on 8 vCPUs (AMD EPYC, Intel Xeon).", "search for open lines to the bond with the learned potential PET-MAD and D3(BJ) (122 atoms): 844 s on 16 vCPUs (AMD EPYC).", "search for an intact product with the learned potential PET-MAD and D3(BJ) (122 atoms): 709 s on 16 vCPUs (AMD EPYC)."]}